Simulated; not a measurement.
{"formula": "ScReGe2", "space_group": "Pbam", "property": "relaxed structure and formation energy", "method": {"name": "r²SCAN", "program": "our DFT code", "known_error": "On alloys and other crystals with few anions or none in our tests, it missed measured formation enthalpies by 0.05 eV per atom and volumes by 1.5% on average. Its competing phases and elements may have used any of our builds. Put on one zero, their energies agreed within 0.13 meV per atom in nine of ten, but about one magnetic run in fifty ended in another state."}, "notes": ["A learned potential took the relaxation's first steps, and DFT finished it. No distortion of lower symmetry was looked for, except any that an order of spins or orbitals brings, so the crystal may be unstable against one.", "The values with spin–orbit coupling rest on a further run, with no atom moved. All the others leave it out. In our tests on six compounds, our DFT code and VASP differed by 0.01 eV per atom on average in the coupling's effect on the formation energy.", "The hull is built from a list of measured and predicted phases of these elements, in the same method. Most of those were relaxed by a learned potential and then loosely by DFT, which in a few left the potential's cell as it was.", "In our tests the cohesive energies of 22 transition metals missed by 0.4 eV per atom on average, and a compound carries its elements' errors in proportion.", "The states at the Fermi level are averaged over about 0.1 eV.", "A label such as Sc1 counts that element's sites, in the structure's order.", "The formation energy is relative to hcp Sc (ferromagnetic in r²SCAN, unlike the real metal; the moments lower that metal by about 40 meV per Sc atom), hcp Re and diamond Ge.", "Our list of phases has no other structure of this formula, so none was compared."], "values": {"formation_energy_eV_per_atom": -0.505, "energy_above_hull_meV_per_atom": 0, "cohesive_energy_eV_per_atom": 5.34, "band_gap_eV": 0.0, "states_at_fermi_level_per_eV_per_atom": 0.28, "unenhanced_sommerfeld_coefficient_mJ_per_K2_per_mol_of_atoms": 0.66, "density_g_per_cm3": 9.42, "volume_Å3_per_atom": 16.59, "magnetic_order": "none", "formation_energy_with_spin_orbit_eV_per_atom": -0.492, "band_gap_with_spin_orbit_eV": 0.0, "states_at_fermi_level_with_spin_orbit_per_eV_per_atom": 0.29, "dimensions_of_bonding": 3, "is_polar": false, "nearest_neighbours_Å": {"Re–Ge": 2.49, "Ge–Ge": 2.52, "Sc–Ge": 2.74}, "neighbours": {"Sc1": "7 Ge at 2.82 to 3.00 Å, 6 Re (2 at 3.13, 2 at 3.18 and 2 at 3.27 Å) and 4 Sc (2 at 3.43 and 2 at 3.45 Å)", "Sc2": "8 Ge at 2.74 to 3.02 Å, 4 Re (1 at 3.10 and 3 at 3.14 Å) and 3 Sc (1 at 3.36, 1 at 3.43 and 1 at 3.45 Å)", "Re1": "6 Ge (2 at 2.61, 2 at 2.62 and 2 at 2.63 Å), 2 Re at 2.66 Å and 4 Sc (2 at 3.13 and 2 at 3.14 Å) [distorted icosahedron]", "Re2": "6 Ge at 2.49 to 2.72 Å, 1 Re at 2.66 Å and 5 Sc at 3.10 to 3.27 Å [distorted icosahedron]", "Ge1": "2 Re at 2.49 Å, 2 Ge at 2.52 and 3.03 Å and 6 Sc at 2.83 to 2.94 Å", "Ge2": "4 Re (2 at 2.62 and 2 at 2.66 Å), 5 Sc at 2.74 to 3.00 Å and 1 Ge at 3.03 Å", "Ge3": "2 Re at 2.49 Å, 6 Ge (1 at 2.52 and 5 at 3.09 to 3.13 Å) and 4 Sc (2 at 2.96 and 2 at 3.02 Å)", "Ge4": "4 Re (2 at 2.63 and 2 at 2.72 Å), 2 Sc at 2.84 Å and 4 Ge (2 at 3.03, 1 at 3.09 and 1 at 3.13 Å)", "Ge5": "4 Ge (1 at 2.54 and 3 at 3.03 to 3.10 Å), 3 Re (1 at 2.57 and 2 at 2.61 Å) and 3 Sc (1 at 2.88 and 2 at 2.89 Å)"}, "lowest_mixture_of_other_formulas": [{"formula": "ScGe", "space_group": "Cmcm", "share_of_atoms": 0.5, "formation_energy_eV_per_atom": -0.895, "structure_is_from": "the Materials Project"}, {"formula": "Ge", "share_of_atoms": 0.25}, {"formula": "Re", "share_of_atoms": 0.25}], "energy_above_that_mixture_meV_per_atom": -58}, "structure": {"cell": {"a": 9.418, "b": 10.165, "c": 8.32}, "sites": [["Sc", "4g", 0.1654, 0.1777, 0], ["Sc", "8i", 0.1707, 0.4519, 0.2441], ["Re", "4e", 0, 0, 0.2434], ["Re", "8i", 0.0779, 0.7485, 0.2497], ["Ge", "4g", 0.0415, 0.6179, 0], ["Ge", "4g", 0.1412, 0.9014, 0], ["Ge", "4h", 0.0343, 0.6197, 0.5], ["Ge", "4h", 0.1343, 0.9129, 0.5], ["Ge", "8i", 0.1739, 0.1805, 0.3472]], "relaxed_in": "r²SCAN", "before_relaxation": {"source": "a calculated one from the Materials Project", "space_group": "Pbam", "cell": {"a": 9.428, "b": 10.177, "c": 8.329}, "sites": [["Sc", "4g", 0.1654, 0.178, 0], ["Sc", "8i", 0.1706, 0.4521, 0.2446], ["Re", "4e", 0, 0, 0.2437], ["Re", "8i", 0.0783, 0.7484, 0.2495], ["Ge", "4g", 0.0417, 0.6178, 0], ["Ge", "4g", 0.1411, 0.9019, 0], ["Ge", "4h", 0.0358, 0.6194, 0.5], ["Ge", "4h", 0.1346, 0.9133, 0.5], ["Ge", "8i", 0.1735, 0.1806, 0.3476]]}}, "notes_on_the_results": {"notes": ["The relaxed crystal is itself among the listed phases, one from the Materials Project, and the Materials Project or the COD lists a sample in its space group.", "No lower state came from starting with parallel or opposed spins."]}, "run_times": {"relaxation_and_ground_state": ["The learned potential PET-MAD, first guess at the structure, which DFT may not use (48 atoms): 15 s on 4 vCPUs (AMD EPYC).", "Our DFT code, r²SCAN single point, 12 runs: from 18 s to 2.8 min (both of those: 48 atoms, 54 k-points, spin-polarised, light settings) on 16 vCPUs, summing to 13 min.", "Our DFT code, r²SCAN relaxation (48 atoms, 54 k-points, 7 steps): 31 s on 16 vCPUs (AMD EPYC).", "Our DFT code, r²SCAN single point with band energies (48 atoms, 72 k-points, bands at 63 k-points): 53 s on 16 vCPUs (AMD EPYC).", "Our DFT code, r²SCAN single point with density of states (48 atoms, 36 k-points, 288-point k-mesh for the density of states): 2.0 min on 16 vCPUs (Intel Xeon).", "Our DFT code, r²SCAN+SOC single point with density of states (48 atoms, 36 k-points, 288-point k-mesh for the density of states): 6.7 min on 16 vCPUs (Intel Xeon).", "Together these used 6.3 vCPU-hours."]}}